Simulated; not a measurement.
{"formula": "Sc2FeRh5", "space_group": "Pbam", "property": "orbital make-up of the electronic states", "method": {"name": "r²SCAN, with Löwdin's projections of the states", "program": "our DFT code", "known_error": "In our tests on 61 crystals, our DFT code and VASP agreed within 0.05 eV on a centre and 1 point on a share nine times in ten, but another choice of orbitals often changes a share by 10 to 60% of itself, and typically moves a centre by 0.1 eV, or by 0.3 for an early metal's d and 0.7 for a metal's p."}, "notes": ["Our DFT code projects the states on free atoms' orbitals, made orthogonal by Löwdin's method, and our own script averages over energy, so counts and shares are approximate.", "A shell's centre is the mean energy of the middle 80% of its filled states, over all its element's atoms, and its marks are the means around their 10% and 90% points. Its count includes its share of the bonds, so a formally empty shell has one too.", "Energies are from the Fermi level, and states are counted down to −12 eV, or −17 for Sc 3d. A shell may have gaps between its marks, so its centre is a mean and needn't be a level. Weight in a distant band can pull a mark far out, and the centre too.", "Densities of states are of both spins, and are converged to about 5%, except beside narrow peaks and in dips. Those at the Fermi level are averaged over about 0.1 eV, so beside a steep edge they take in its tail.", "The rest of the states lies in shells that aren't named, such as most elements' outer s, or in no orbital, as between the atoms. Most metals' empty p shells aren't projected on, so their neighbours' counts and shares take in part of that weight.", "The d shell of Sc is wide enough to take in part of the neighbours' states, so its weight in the filled states and at the Fermi level can be too high.", "The remaining notes are on the crystal's structure and ground state.", "r²SCAN puts the magnetic metals Cr, Fe and Co too low in energy beside many of their compounds, so one that has been made can seem unstable, most of all where that element is among its competing phases.", "r²SCAN can give a metal moments that are too large, or that the real one lacks, and can choose the wrong order."], "caution": "The crystal's structure or ground state is in some doubt; see the notes after the results.", "structure": {"cell": {"a": 5.437, "b": 10.659, "c": 4.081}, "sites": [["Sc", "4g", 0.1766, 0.3605, 0], ["Fe", "2b", 0, 0, 0.5], ["Rh", "2d", 0, 0.5, 0.5], ["Rh", "4g", 0.1844, 0.1073, 0], ["Rh", "4h", 0.0725, 0.7574, 0.5]], "relaxed_in": "r²SCAN", "starting_structure": "a calculated one from the Alexandria database"}, "values": {"filled_shells": {"Sc 3d": {"electrons_per_atom": 1.8, "centre_eV": -2.55, "lower_mark_eV": -4.5, "upper_mark_eV": -0.6}, "Fe 3d": {"electrons_per_atom": 6.4, "centre_eV": -3.66, "lower_mark_eV": -5.0, "upper_mark_eV": -1.2}, "Rh 4d": {"electrons_per_atom": 8.4, "centre_eV": -2.48, "lower_mark_eV": -4.3, "upper_mark_eV": -0.8}}, "states_at_the_fermi_level_per_eV_per_atom": 0.72, "mean_states_per_eV_per_atom_in_ranges_from_the_fermi_level": {"−1.5 to 0 eV": 1.19, "−0.3 to 0 eV": 0.77, "0 to 0.3 eV": 0.62, "0 to 1.5 eV": 0.67}, "shares_at_the_fermi_level_percent": {"Rh 4d": 63, "Sc 3d": 11, "Fe 3d": 7, "the rest": 18}, "states_at_the_fermi_level_per_eV_per_atom_of_its_element": {"Sc 3d": 0.33, "Fe 3d": 0.41, "Rh 4d": 0.73}}, "ground_state": {"method": "r²SCAN", "program": "our DFT code", "energy_above_hull_meV_per_atom": 22, "magnetic_order": "antiferromagnetic"}, "notes_on_the_results": {"notes": ["Within 1.5 eV of the Fermi level the density of states, per eV and atom and averaged over about 0.1 eV, is highest (1.78) at −1.35 eV. Within 1.5 eV of the Fermi level it is lowest (0.56) at the upper end of that range.", "The remaining notes are on the crystal's structure and ground state.", "A non-collinear magnetic order, of which none was calculated, is likely to be lower."]}, "run_times": {"this_property": ["Our DFT code, r²SCAN single point with density of states (32 atoms, 144 k-points, 672-point k-mesh for the density of states, spin-polarised): 7.6 min on 16 vCPUs (AMD EPYC)."]}}